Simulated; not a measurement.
{"formula": "Ca2V(HPO4)2(PO4)·H2O", "space_group": "C2/c", "property": "magnetic ground state among collinear orders", "method": {"name": "r²SCAN+U (U = 1 eV on V)", "program": "dft", "known_error": "On oxides and halides with a U in our tests, it told rightly whether a magnet has a net moment or is an antiferromagnet in 158 of 184, missed measured ordered moments by 0.3 μB on average, and gave an order to 10 of 11 that really have none. Its competing phases and elements may have used one too. Put on one zero, their energies agreed within 0.13 meV per atom in nine of ten, but about one magnetic run in fifty ended in another state."}, "notes": ["The moments are spins alone, and a site's is that within a sphere whose radius is about 0.4 of its atom's shortest bond.", "In our tests on oxides, the gap in r²SCAN with a U missed measured ones by 0.5 eV on average, and was about as often too wide as too narrow."], "caution": "Some of these results are doubtful; see the notes after them.", "structure": {"cell": {"a": 7.499, "b": 15.507, "c": 9.109, "beta": 113.15}, "sites": [["Ca", "8f", 0.2277, 0.0089, 0.937], ["V", "4c", 0.25, 0.25, 0], ["H", "8f", 0.0785, 0.1362, 0.2115], ["H", "8f", 0.1156, 0.3052, 0.4521], ["P", "4e", 0, 0.6035, 0.25], ["P", "8f", 0.1714, 0.1515, 0.6507], ["O", "4e", 0, 0.0998, 0.25], ["O", "8f", 0.0396, 0.2238, 0.5524], ["O", "8f", 0.0357, 0.452, 0.6272], ["O", "8f", 0.0874, 0.0606, 0.6194], ["O", "8f", 0.1571, 0.3558, 0.4083], ["O", "8f", 0.1869, 0.3433, 0.8416], ["O", "8f", 0.2524, 0.334, 0.1683]], "relaxed_in": "r²SCAN+U (U = 1 eV on V)", "starting_structure": "a measured one from the Crystallography Open Database"}, "values": {"magnetic_order": "ferromagnetic", "kind_of_order_is_decided_in_this_method": false, "net_moment_μB_per_formula_unit": 2.0, "magnetisation_T": 0.096, "site_moments_μB": {"V": 1.55}, "list_of_orders": [{"order": "parallel spins", "energy_meV_per_magnetic_atom": 0}, {"order": "spins opposed in none of the V–V pairs at 4.62 Å, none at 6.94 Å and all at 8.61 Å", "energy_meV_per_magnetic_atom": 0.0}, {"order": "spins opposed in none of the V–V pairs at 4.62 Å, all at 6.94 Å and half at 8.61 Å", "energy_meV_per_magnetic_atom": 0.0}, {"order": "spins opposed in half of the V–V pairs at 4.62 Å, half at 6.94 Å and all at 8.61 Å", "energy_meV_per_magnetic_atom": 0.5}, {"order": "spins opposed in all of the V–V pairs at 4.62 Å, all at 6.94 Å and none at 8.61 Å", "energy_meV_per_magnetic_atom": 1.0}]}, "ground_state": {"method": "r²SCAN+U", "program": "dft", "energy_above_hull_meV_per_atom": 6}, "notes_on_the_results": {"notes": ["By their coarse meshes of k-points, the list's energies can be several meV off.", "The magnetic order is undecided, since the lowest states are too close to rank with confidence. One of them has opposed spins and no net moment, and the values are for another.", "This is the lowest state found from nine collinear starts. The list's distances and energies, per V, are from rougher runs with fewer k-points, on the structure relaxed from parallel spins. With the full k-points, and relaxed only where that promised a gain, the best other state lies within 0.1 meV per V of it. In the rougher runs, an opposed order at +1.0 meV per V has a gap in r²SCAN+U that is 0.10 eV wider than parallel spins'. The list leaves out further states, from +0.5 up.", "The electrons with a U may settle in several states, and this is the lowest that a search found in this cell."]}}